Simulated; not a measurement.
{"formula": "CaB4O7", "space_group": "P2_1/c", "property": "relaxed structure and ground state", "method": {"name": "LAK", "program": "VASP 6.6.1", "in_general": "The crystal is relaxed with density functional theory in VASP, a plane-wave PAW code, using LAK, a meta-GGA functional, with spin. DFT starts from a learned potential's guess (PET-MAD or PET-OMat) where that lies near the starting structure, and from the starting structure too where the guess goes far. A few collinear magnetic orders are tried wherever a moment survives, and the relaxation keeps the starting symmetry unless such an order lowers it. All this is at 0 K, for perfectly ordered crystals, without zero-point energy, spin–orbit coupling, a Hubbard U or long-range dispersion forces. VASP gives the energies, forces and stresses, and our own optimiser moves the atoms and the cell, with the stress corrected for the finite cutoff."}, "values": {"volume_Å3_per_atom": 9.94, "density_g_per_cm3": 2.72, "formation_energy_eV_per_atom": -2.769, "band_gap_eV": 6.21, "least_direct_gap_eV": 6.21, "magnetic_order": "none"}, "structure": {"cell": {"a": 7.812, "b": 9.906, "c": 14.439, "beta": 121.4}, "sites": [["Ca", "4e", 0.0146, 0.1174, 0.3465], ["Ca", "4e", 0.3605, 0.0813, 0.0649], ["B", "4e", 0.0832, 0.5685, 0.681], ["B", "4e", 0.1257, 0.7092, 0.5498], ["B", "4e", 0.2244, 0.1081, 0.8023], ["B", "4e", 0.2239, 0.1799, 0.2084], ["B", "4e", 0.2761, 0.6714, 0.8677], ["B", "4e", 0.291, 0.5851, 0.0346], ["B", "4e", 0.3031, 0.107, 0.6536], ["B", "4e", 0.4368, 0.7077, 0.5408], ["O", "4e", 0.0084, 0.1477, 0.9262], ["O", "4e", 0.0723, 0.0249, 0.8018], ["O", "4e", 0.1219, 0.6528, 0.0429], ["O", "4e", 0.1525, 0.2493, 0.2629], ["O", "4e", 0.1981, 0.0482, 0.1778], ["O", "4e", 0.2186, 0.5761, 0.9156], ["O", "4e", 0.2189, 0.6688, 0.7608], ["O", "4e", 0.2588, 0.6367, 0.5373], ["O", "4e", 0.2719, 0.0369, 0.7253], ["O", "4e", 0.3109, 0.0541, 0.5701], ["O", "4e", 0.3161, 0.2474, 0.6625], ["O", "4e", 0.388, 0.7198, 0.4266], ["O", "4e", 0.3996, 0.1104, 0.9109], ["O", "4e", 0.4681, 0.6644, 0.0917]], "relaxed_in": "LAK", "starting_structure": "a measured one from the Crystallography Open Database", "before_relaxation": {"space_group": "P2_1/c", "cell": {"a": 7.85, "b": 9.95, "c": 14.381, "beta": 120.96}, "sites": [["Ca", "4e", 0.0176, 0.1179, 0.3476], ["Ca", "4e", 0.3633, 0.0809, 0.0667], ["B", "4e", 0.083, 0.568, 0.681], ["B", "4e", 0.131, 0.709, 0.551], ["B", "4e", 0.221, 0.108, 0.802], ["B", "4e", 0.224, 0.18, 0.208], ["B", "4e", 0.278, 0.673, 0.869], ["B", "4e", 0.29, 0.586, 0.035], ["B", "4e", 0.303, 0.106, 0.654], ["B", "4e", 0.436, 0.707, 0.541], ["O", "4e", 0.008, 0.147, 0.926], ["O", "4e", 0.069, 0.025, 0.802], ["O", "4e", 0.121, 0.654, 0.044], ["O", "4e", 0.149, 0.25, 0.261], ["O", "4e", 0.197, 0.049, 0.178], ["O", "4e", 0.219, 0.577, 0.916], ["O", "4e", 0.221, 0.668, 0.761], ["O", "4e", 0.259, 0.637, 0.538], ["O", "4e", 0.272, 0.037, 0.725], ["O", "4e", 0.31, 0.054, 0.57], ["O", "4e", 0.317, 0.248, 0.663], ["O", "4e", 0.386, 0.719, 0.426], ["O", "4e", 0.397, 0.11, 0.912], ["O", "4e", 0.471, 0.665, 0.093]]}}, "measured": ["The calculation began from the structure of COD 1531019 (Zayakina and Brovkin, Kristallografiya, 1977)."], "notes_on_the_results": {"notes": ["Relaxed CaB₄O₇: space group P2_1/c, 96 atoms in the primitive cell, 9.94 Å³ per atom, 2.72 g/cm³", "Neighbours: Ca1 has 8 O at 2.35 to 2.90 Å. Ca2 has 8 O (7 at 2.26 to 2.56 and 1 at 3.12 Å) [1 more O at 3.30 Å]. B1, B3, B6 and B8 have 4 O at 1.42 to 1.54 Å. B2, B4, B5 and B7 have 3 O at 1.34 to 1.41 Å. O1 and O13 have 2 B at 1.40 to 1.54 Å (117 to 129° apart) and 2 Ca at 2.41 to 2.61 Å. O2, O4, O5, O6, O11 and O12 have 2 B at 1.36 to 1.52 Å (118 to 137° apart) and 1 Ca at 2.34 to 2.56 Å. O3 and O8 have 2 B (1 at 1.35 to 1.37 and 1 at 1.53 to 1.54 Å) (117 to 120° apart) and 1 Ca at 2.26 to 2.36 Å. O7 and O10 have 2 B at 1.34 to 1.47 Å (125 to 130° apart) and 1 Ca at 2.70 to 2.90 Å. O9 has 2 B at 1.37 and 1.52 Å (122° apart) and 2 Ca at 2.45 and 3.12 Å. O14 has 2 B at 1.42 Å (110° apart). The shortest Ca–B distance is 2.85 Å and Ca–Ca 3.89 Å.", "Formation energy: −2.769 eV per atom, from fcc Ca (space group Fm-3m), α-rhombohedral B (space group R-3m) and O₂ molecules.", "Magnetism: no moments survive from a start with parallel spins.", "Band gap (LAK): 6.21 eV, direct, at Γ."]}, "run_times": {"this_calculation": ["The learned potential PET-MAD, first guess at the structure, which DFT may not use (96 atoms): 63 s on 4 vCPUs (AMD EPYC).", "VASP, LAK single point, 2 runs (96 atoms): 16 min (6 k-points, spin-polarised, light settings) and 49 min (24 k-points) on 16 vCPUs (Intel Xeon).", "The learned potential PET-OMat, finite-difference Hessian to precondition DFT's relaxation (96 atoms): 71 s on 4 vCPUs (AMD EPYC).", "VASP, LAK relaxation (96 atoms, 6 k-points, 6 steps): 81 min on 16 vCPUs (Intel Xeon).", "VASP, LAK single point with band energies (96 atoms, 12 k-points, bands at 60 k-points): 2.2 h on 16 vCPUs (Intel Xeon).", "Together these used 75 vCPU-hours."]}}